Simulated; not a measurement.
{"formula": "Nb2Ni9Zn", "space_group": "P4/mmm", "property": "optical response and colour of a metal", "method": {"name": "r²SCAN", "program": "dft", "known_error": "In our tests on 21 metals, its reflectance near 633 nm missed the measured one by 4 percentage points in the median, but by 19 to 28 in copper, TiN and AuAl₂, and in an earlier test by 38 in VN."}, "notes": ["The spectrum is that of independent particles, without local fields or spin–orbit coupling. The free electrons' damping isn't calculated, but taken as 0.1 eV. The transitions between bands are smeared by 0.1 eV, and their lifetimes, which would smooth peaks and dips, are left out.", "A reflectance is a flat surface's at normal incidence, and the colour is that of its mirror reflection in daylight. They and ε are means over polarisations. The film is free-standing and has that mean ε, and the sunlight is AM1.5G. The sphere is far smaller than the wavelength, and a value for a range is a mean over photon energy.", "The lowest plasmon is taken as the first energy at which ε₁ rises through zero with an ε₂ under 2, or under 5 if that zero is sharp. The strongest peak of energy loss can lie far higher. Over 8 eV ε₁ often grazes zero, so the plasmon can be many eV wide, and another zero could have counted. Its energy hasn't been tested against measurement."], "structure": {"cell": {"a": 3.618, "c": 10.71}, "sites": [["Nb", "2g", 0, 0, 0.3245], ["Ni", "1c", 0.5, 0.5, 0], ["Ni", "2e", 0, 0.5, 0.5], ["Ni", "2h", 0.5, 0.5, 0.333], ["Ni", "4i", 0, 0.5, 0.1631], ["Zn", "1a", 0, 0, 0]], "relaxed_in": "r²SCAN", "starting_structure": "a calculated one from the Alexandria database"}, "values": {"unscreened_plasma_energy_of_free_electrons_eV": 2.2, "least_unscreened_plasma_energy_over_polarisations_eV": 1.85, "polarisation_of_plasmon_and_onset": "across c", "lowest_plasmon_eV": 15.82, "interband_onset_eV": null, "reflectance_percent": {"450 nm": 64, "550 nm": 64, "633 nm": 64, "650 nm": 63}, "permittivity_at_633_nm": {"ε1": 1.7, "ε2": 41}, "interband_ε2": {"0.5 eV": 15, "0.75 eV": 39, "1 eV": 57, "1.25 eV": 67, "1.5 eV": 51, "2 eV": 40, "3 eV": 23, "5 eV": 7.9}, "colour_CIELAB": {"L*": 84, "a*": 0, "b*": 0, "C*": 0}, "sunlight_absorbed_by_an_opaque_piece_percent": 35, "daylight_through_a_10_nm_film_percent": 11, "width_of_hyperbolic_range_eV": 0.0, "absorption_of_a_small_sphere_in_water_um2_per_um3": {"400 to 700 nm": 8.4, "700 to 1350 nm": 2.3}, "mean_interband_ε2_from_800_to_2500_nm": 49}, "ground_state": {"method": "r²SCAN", "program": "dft", "energy_above_hull_meV_per_atom": 14, "magnetic_order": "none"}, "notes_on_the_results": {"notes": ["The free electrons' plasma energy is 2.20 eV (2.4 across c and 1.8 along c). The plasmon is given for light polarised across c, where the crystal conducts best. That polarisation's ε₁ first rises through zero at 0.29 eV, but with an ε₂ of 34 that is too damped to count as a plasmon. The lowest zero that is sharp, or has little loss, is the plasmon at 15.82 eV.", "Up to 8 eV, the mean ε₂ of the transitions between bands has a local peak of 67 at 1.2 eV. For light polarised across c, the ε₂ of the transitions between bands is already over 1 at 0.3 eV, the lowest energy that is looked at, so no onset is given. A clear window, in which it stays under 1 just above the plasmon, is looked for only where the plasmon lies under 5 eV.", "At 633 nm, by axis, ε is 3.2 + 38i across c and −1.1 + 46i along c. Depending on the polarisation, it reflects 62% across c and 67% along c, a contrast of 4 points by the unrounded values.", "The absorption of a small sphere of it in water has no strong, clear peak between 0.5 and 5 eV, but rises to 66 μm² per μm³ by 5 eV. The sphere's plasmon needs ε₁ near −3.5 and a small ε₂.", "From 1.94 eV to 2.20 eV, ε₁ is negative for one polarisation and positive for another. But to count as hyperbolic it has to be larger in size than ε₂ in both, and no such range is 0.05 eV wide. Within that stretch it comes nearest at 2.01 eV, where ε is 2.5 + 38i across c and −2.9 + 44i along c."]}, "run_times": {"this_property": ["r²SCAN single point with independent-particle optics (12 atoms, 432 k-points, 203 bands, k·p interpolation between the k-points): 3.6 min on 4 vCPUs (AMD EPYC)."]}}